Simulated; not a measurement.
{"formula": "ZrRhAuZn", "space_group": "I-4m2", "property": "optical response and colour of a metal", "method": {"name": "r²SCAN", "program": "dft", "known_error": "In our tests on 21 metals, its reflectance near 633 nm missed the measured one by 4 percentage points in the median, but by 19 to 28 in copper, TiN and AuAl₂, and in an earlier test by 38 in VN."}, "notes": ["The spectrum is that of independent particles, without local fields or spin–orbit coupling. The free electrons' damping isn't calculated, but taken as 0.1 eV. The transitions between bands are smeared by 0.1 eV, and their lifetimes, which would smooth peaks and dips, are left out.", "A reflectance is a flat surface's at normal incidence, and the colour is that of its mirror reflection in daylight. They and ε are means over polarisations. The film is free-standing and has that mean ε, and the sunlight is AM1.5G. The sphere is far smaller than the wavelength, and a value for a range is a mean over photon energy. The dip is the lowest clear local minimum from 390 to 750 nm, and its place is only rough.", "r²SCAN puts the filled d bands of Au too high, so any transitions from them begin too low, in a true metal by some tenths of an eV.", "The lowest plasmon is taken as the first energy at which ε₁ rises through zero with an ε₂ under 2, or under 5 if that zero is sharp. The strongest peak of energy loss can lie far higher. Over 8 eV ε₁ often grazes zero, so the plasmon can be many eV wide, and another zero could have counted. Its energy hasn't been tested against measurement."], "structure": {"cell": {"a": 4.075, "c": 7.856}, "sites": [["Zr", "2a", 0, 0, 0], ["Rh", "2c", 0, 0.5, 0.25], ["Au", "2d", 0, 0.5, 0.75], ["Zn", "2b", 0, 0, 0.5]], "relaxed_in": "r²SCAN", "starting_structure": "a calculated one from the Alexandria database"}, "values": {"unscreened_plasma_energy_of_free_electrons_eV": 1.92, "least_unscreened_plasma_energy_over_polarisations_eV": 1.71, "polarisation_of_plasmon_and_onset": "across c", "lowest_plasmon_eV": 13.0, "interband_onset_eV": null, "reflectance_percent": {"450 nm": 49, "550 nm": 56, "633 nm": 56, "650 nm": 55}, "permittivity_at_633_nm": {"ε1": 7.1, "ε2": 28}, "dip_in_reflectance": {"wavelength_nm": 440, "reflectance_percent": 48}, "interband_ε2": {"0.5 eV": 53, "0.75 eV": 37, "1 eV": 32, "1.25 eV": 30, "1.5 eV": 28, "2 eV": 28, "3 eV": 23, "5 eV": 10}, "colour_CIELAB": {"L*": 79, "a*": -1, "b*": 6, "C*": 6}, "sunlight_absorbed_by_an_opaque_piece_percent": 45, "daylight_through_a_10_nm_film_percent": 18, "width_of_hyperbolic_range_eV": 0.0, "absorption_of_a_small_sphere_in_water_um2_per_um3": {"400 to 700 nm": 11, "700 to 1350 nm": 3.8}, "mean_interband_ε2_from_800_to_2500_nm": 34}, "ground_state": {"method": "r²SCAN", "program": "dft", "energy_above_hull_meV_per_atom": 78, "magnetic_order": "none"}, "notes_on_the_results": {"notes": ["The free electrons' plasma energy is 1.92 eV (2.0 across c and 1.7 along c). The plasmon is given for light polarised across c, where the crystal conducts best. That polarisation's ε₁ first rises through zero at 0.24 eV, but with an ε₂ of 100 that is too damped to count as a plasmon. The lowest zero that is sharp, or has little loss, is the plasmon at 13.00 eV.", "Up to 8 eV, the mean ε₂ of the transitions between bands has a local peak of 23 at 3.0 eV. For light polarised across c, the ε₂ of the transitions between bands is already over 1 at 0.3 eV, the lowest energy that is looked at, so no onset is given. A clear window, in which it stays under 1 just above the plasmon, is looked for only where the plasmon lies under 5 eV.", "The absorption of a small sphere of it in water has no strong, clear peak between 0.5 and 5 eV, but rises to 52 μm² per μm³ by 5 eV. The sphere's plasmon needs ε₁ near −3.5 and a small ε₂.", "From 4.20 eV to 4.61 eV, ε₁ is negative for one polarisation and positive for another, and that is the widest of several such stretches. But to count as hyperbolic it has to be larger in size than ε₂ in both, and no such range is 0.05 eV wide. Within that stretch it comes nearest at 4.48 eV, where ε is 1.2 + 11i across c and −2.1 + 12i along c.", "The remaining notes are on the crystal's structure and ground state.", "Spin–orbit coupling takes the ground state's density of states at the Fermi level from 0.19 to 0.12 per eV per atom."]}, "run_times": {"this_property": ["r²SCAN single point with independent-particle optics (4 atoms, 972 k-points, 486-point k-mesh for the optics, 63 bands, k·p interpolation between the k-points): 86 s on 4 vCPUs (Intel Xeon)."]}}